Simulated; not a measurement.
{"formula": "C10H12Ag2N2O6S8", "space_group": "P2_1/c", "property": "band gap", "method": {"name": "HSE06, without phonons or spin–orbit coupling, but for the values that name the coupling", "program": "dft", "known_error": "In our tests on 80 compounds of Cu or Ag, HSE06 missed the measured gap by 0.35 eV on average, and was usually too narrow."}, "notes": ["Coordinates of k are in the reciprocal axes of the conventional cell."], "caution": "The crystal's structure or ground state is in some doubt; see the notes after the results.", "structure": {"cell": {"a": 14.139, "b": 8.97, "c": 7.853, "beta": 93.56}, "sites": [["Ag", "4e", 0.1243, 0.012, 0.4009], ["C", "4e", 0.1279, 0.5618, 0.4677], ["C", "4e", 0.2993, 0.5855, 0.6543], ["C", "4e", 0.3355, 0.2076, 0.5187], ["C", "4e", 0.3476, 0.5223, 0.7906], ["C", "4e", 0.465, 0.5207, 0.5499], ["O", "4e", 0.0229, 0.2372, 0.3206], ["O", "4e", 0.0405, 0.0757, 0.6493], ["O", "4e", 0.1512, 0.2429, 0.6838], ["N", "4e", 0.0716, 0.195, 0.7179], ["H", "4e", 0.0551, 0.6017, 0.4603], ["H", "4e", 0.1613, 0.5939, 0.3521], ["H", "4e", 0.1306, 0.0581, 0.9883], ["H", "4e", 0.3194, 0.2662, 0.1488], ["H", "4e", 0.2926, 0.2227, 0.9306], ["H", "4e", 0.4109, 0.222, 0.5039], ["S", "4e", 0.1838, 0.6536, 0.6534], ["S", "4e", 0.3032, 0.0133, 0.489], ["S", "4e", 0.3628, 0.6164, 0.4723], ["S", "4e", 0.4685, 0.0142, 0.2701]], "relaxed_in": "r²SCAN+rVV10", "starting_structure": "a measured one from the Crystallography Open Database"}, "values": {"band_gap_eV": 2.5, "gap_type": "direct", "valence_top_at": "zone-boundary point k = (0.5, 0, 0)", "conduction_bottom_at": "zone-boundary point k = (0.5, 0, 0)", "least_direct_gap_eV": 2.5, "band_gap_with_spin_orbit_eV": 2.5}, "ground_state": {"method": "r²SCAN+rVV10", "program": "dft", "energy_above_hull_meV_per_atom": 465, "band_gap_eV": 1.72, "magnetic_order": "none"}, "notes_on_the_results": {"notes": ["The conduction bands are as low at a point near k = (0, 0.33, 0), to within 0.01 eV.", "Spin–orbit coupling doesn't change the gap in r²SCAN on this structure, and so is taken not to change HSE06's.", "The remaining notes are on the crystal's structure and ground state.", "Its volume ends 5% smaller than in the measured structure from which it began."]}, "run_times": {"this_property": ["HSE06 single point with band energies (80 atoms, 8 k-points, bands at 5 k-points): 52 s on 32 vCPUs (AMD EPYC).", "r²SCAN single point, 2 runs (80 atoms): 12 s (12 k-points) and 25 s (48 k-points) on 16 vCPUs (AMD EPYC).", "r²SCAN single point with band energies, 2 runs (80 atoms, 12 k-points): 26 s (bands at 28 k-points) and 58 s (bands at 81 k-points) on 16 vCPUs (AMD EPYC).", "r²SCAN+SOC single point with band energies (80 atoms, 12 k-points, with a search for the band edges over many further k-points): 48 s on 16 vCPUs (AMD EPYC).", "Together these used 73 vCPU-minutes.", "Of these, the runs added for a study of the band edges with spin–orbit coupling (methods run: r²SCAN, r²SCAN+SOC) used 45 vCPU-minutes.", "A calculation may also rest on runs that weren't added for it."]}}